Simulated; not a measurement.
{"formula": "La8PdSn2", "space_group": "C2/m", "property": "Mössbauer parameters", "of": {"nucleus": "119Sn"}, "method": {"name": "r²SCAN", "program": "dft", "known_error": "In our tests its isomer shifts missed 27 measured ones by 0.12 mm/s on average, and its splittings were typically a quarter off, and too large for tin(II)."}, "notes": ["The parameters are for atoms at rest. Velocities are for the γ ray of 23.87 keV. The splitting has the sign of eQVzz, for the excited level's tabulated quadrupole moment Q of −132 mb (Stone, IAEA, INDC(NDS)-0833, 2021).", "The isomer shift is against CaSnO₃ or SnO₂, from the density at the nucleus by a straight line that is fitted to the measured shifts of 27 sites. How well it ranks similar crystals hasn't been tested.", "Spin–orbit coupling is left out, which can move the gradients at and beside Sn. In our tests it moved some heavy elements' by next to nothing, and Bi's in Bi₂Se₃ by over half."], "structure": {"cell": {"a": 20.256, "b": 5.248, "c": 7.08, "beta": 107.09}, "sites": [["La", "4i", 0.0889, 0, 0.4572], ["La", "4i", 0.1505, 0, 0.9889], ["La", "4i", 0.2828, 0, 0.6921], ["La", "4i", 0.486, 0, 0.21], ["Pd", "2a", 0, 0, 0], ["Sn", "4i", 0.3231, 0, 0.2645]], "relaxed_in": "r²SCAN", "starting_structure": "a calculated one from the Alexandria database"}, "values": {"sites": {"Sn": {"isomer_shift_mm_per_s": 1.84, "quadrupole_splitting_mm_per_s": -0.53, "Vzz_1e21_V_per_m2": 6.09, "asymmetry": 0.54, "Vzz_axis": "at 75° to its shortest bond (to La)"}}}, "ground_state": {"method": "r²SCAN", "program": "dft", "energy_above_hull_meV_per_atom": 44, "magnetic_order": "none"}, "notes_on_the_results": {"notes": ["By Löwdin's projections, Sn's valence shell holds 1.35 s and 3.01 p electrons, of which the p orbital along the axis of Vzz holds 1.00 electrons, and the two across it 1.01 each on average. These counts move charge from anions to cations, so they compare only between sites with like neighbours, and to about 0.03 electron. In our tests an imbalance of under 0.2 electron followed the gradient poorly. In a few test crystals an s electron was worth about +3.6 mm/s of shift, and a p electron −0.4."]}, "run_times": {"this_property": ["r²SCAN single point with electric field gradients, 2 runs (11 atoms): 14 s (240 k-points) and 30 s (576 k-points) on 16 vCPUs (AMD EPYC).", "r²SCAN single point (11 atoms, 240 k-points): 20 s on 16 vCPUs (AMD EPYC).", "Together these used 17 vCPU-minutes."]}}